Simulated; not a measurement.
{"film": "WSi2", "face": "tetragonal WSi₂(112)", "precursor": "WOCl4", "co_reactants": ["SiH4", "H2"], "about": "A calculated cycle of thermal atomic layer deposition (ALD), in growth on one face of the film itself, so it says nothing of nucleation on another material. Its values are calculated, and use a measurement only where they say so. The precursor and the process may never have been tried, and volatility wasn't calculated. * marks an adsorbed species, (g) a gas and (s) a solid. Formulas show which atoms are joined, and no multiple bonds.", "caveat": "In rev-vdW-DF2's tests of this slab with Cl, CO and an adatom, a finer k-mesh than the energies' moved an energy of adsorption by up to 0.005 eV (0.3%), a wider cell (where the site was the same) by 0.04 eV (2.4%), and more held layers by 0.09 eV (5.5%), where the percentages are of those energies' mean size. Its outer atoms shift off their symmetric places, in patterns that lie within 0.02 eV a cell of one another. The film is taken to be this form of the crystal, though it may grow in another, or be amorphous.", "series": ["Thermal ALD on tetragonal WSi₂(112) with SiH4 and then H2, in which the metal's precursor changes", "Thermal ALD on tetragonal WSi₂(112) from WOCl4, in which the co-reactant changes", "Thermal ALD from WOCl4 and SiH4 and then H2, in which the film or its face changes"], "conditions": "WOCl4 at 10 Pa for 2 s, then SiH4 at 100 Pa for 10 s, then H2 at 100 Pa for 10 s, each followed by 5 s in vacuum.", "method": {"slab": "The slab was cut from the crystal at rev-vdW-DF2's lattice (a = 3.226, c = 7.858 Å), and is 8.4 Å thick, with its lowest 57% of atoms held and Si outermost. In rev-vdW-DF2 it had the lowest surface energy of 19 endings of 9 low-index faces that aren't polar, each in its smallest cell, at chemical potentials midway between those of the film's equilibria with its two neighbouring solids.", "dft": "Plane-wave PAW DFT in our DFT code. Each adsorbed fragment and each step was calculated alone on a slab about 11 to 14 Å wide. Learned potentials proposed poses and paths, and rev-vdW-DF2 gave the structures and the adsorbates' harmonic vibrations. r²SCAN+rVV10, optB88-vdW and RPBE are single points on those. optB88-vdW is close kin to rev-vdW-DF2, so their agreement shows little. RPBE has no dispersion, and can leave a molecule unbound on those structures, which acts as a false barrier to its landing, so its kinetics means little for bulky precursors.", "network": "The steps were listed by rule: the loss of each ligand, the scissions of small fragments, chosen transfers of H and of ligands, and the ways to volatile products. A step outside that list may be faster. A metal complex or silane that any of our cycles doses is taken only in the pose in which it lands, even where a step makes it on the face. Some have a form that is lower by 0.2 to about 2 eV, so such a step can be far too slow.", "rates": "Harmonic transition-state theory, on the adsorbates' own modes less a saddle's lowest, with those under 50 cm⁻¹ raised to that, and ideal gases with their full entropy. There's no tunnelling, and equivalent paths count once. Diffusion and a molecule's landing in its adsorbed state are assumed to have no barrier. An atom joins or leaves a solid, with no barrier, as a bare adatom. On a flat face a lone one usually lies well above the solid, so the last ligand may leave more easily at a real step or island. A metal atom can also do so with one of the face's O, as at a kink, and in a further run with one halogen. Either can give etching, which may or may not be real. Where DFT's layers of a compound film's own elements, or of Al or Zn, gather into islands, atoms also pass straight between those and the solids, which can speed etching as well as growth, though a step's values are a lone adatom's. Other atoms first have to leave theirs.", "simulation": "Our own mean-field rate equations, with 15 sites a nm² and nothing fitted to measurements, ran from the clean face for up to 100 cycles. Residues can go on building up for thousands, so even a growth that isn't marked as still changing may later fall, or stop. By-products never return, one with a metal, Si or B but no C or H leaves no faster than its vapour pressure in that functional allows (where it isn't also a reactant, and the calculated solids and 100 Pa of O2 can make it up; RPBE's is often many powers of ten above the others', and can give false etching), and the face keeps its structure. In a cycle, residues stay on top and block the face, and a solid that their chemical potentials favour is only noted. The precursor was also run by itself, on the steps that all its cycles on this face share, and once more with its metal's carbides, nitrides, oxides and phosphides free to grow and one atomic layer of the film within reach. Any carbon of its own can also become graphite, with no barrier, in a third such run, and in no other. In those three its own O, and its N except on a nitride, are crowded as its other fragments are. No other solid has a surface of its own, so the model can miss the growth of an oxide that ends a real window. The cycles ended sooner only where they repeated exactly, or were very slow to integrate. Any others are marked as still changing if their deposit varied by over 5% plus 0.005 atoms a nm² in the last 30, unless they swing. A swing's mean can depend on the time steps. The metal and each calculated compound of the film's two elements can grow, with no barrier to nucleation or to mixing, though a bare metal atom reaches a compound only through its pure solid, and one atomic layer of the earlier film can react in each cycle, or in the whole of a reactant's run by itself. Many windows rest on that depth. Si or B that nothing takes up stays adsorbed, so its dose limits itself by assumption. Bare foreign adatoms that are under 1e-20 a site name no solid, unless the face also holds islands of them, or bare carbon chains.", "crowding": "A fragment's binding weakens as in DFT's layers of it, or of one with the same two or more atoms other than H, and steeply beyond the densest, which a small cell can make too sharp for a large ligand. Any other, and NH3, is raised by the layer's spreading pressure times its van der Waals footprint, and if it's volatile by at most its binding. Any attraction in DFT's layers is left out, unless single atoms gather into islands. A gas with a calculated vapour pressure counts as volatile above 1e-4 Pa, a sharp switch that can itself start or stop the growth. Only this cycle's own layers lend their curves, so another cycle on this face may crowd the same fragment differently. A molecule that may lie on top of the layer takes almost no room, so one that evaporates slowly can pile up past a layer. A metal complex's saddle is raised as its reactants are, and any other by the mean of its two sides. There are no hydrogen bonds between unlike species, so NH3 and H2O are hindered too much. In 5678 of our rev-vdW-DF2 calculations of a fragment or a saddle in a layer of another, made after this rule was chosen, the mean rise was 0.52 eV, and 0.80 eV by this rule, whose mean error was 0.50 eV (77% of the rises' mean size). 40% of those layers were of O, CO, Cl or F, and 75% on pure metals. A full layer can jam, since a step's products need their whole size in it, which can give a false lack of growth. Growth can be very sensitive to those sizes: making one residue 7% smaller cut one cycle's a hundredfold, and giving fragments that differ only in H their own sizes, in place of one, moved some onsets by over 200 K, in several functionals alike. The model also assumes that H crowds only H, that bare metal atoms crowd only each other, that a co-reactant's own O, N, halogen, Si, B, Al or Zn species crowd only each other (but for O beside a halide or oxide precursor), and that all the rest crowd each other. In DFT's layers those groups do crowd each other. The assumption stands in for a real layer's defects and for reactions on top of it, so the groups' amounts can add up to more than a real face holds. One further run has a single group."}, "checks_against_measurements": ["This model missed our pass mark against published processes (70% of each outcome right, and temperatures within 50 K, better than guessing their median and 75% in order). So did an earlier version, whose cases guided its changes. It ran at its own doses, on flat faces, and is fitted to no case, but wasn't built blind to any. Growth counted, self-limited or not, at any temperature that the paper tried, unless one foreign solid stayed favoured. The figures are rev-vdW-DF2's. Its new cases are too few for a pass. Of 6 processes that grew the metal, it grew it in 3, but all of those are just old cases with one more dose. In 6 that grew an oxide or a nitride, it grew no metal, but nothing else either. For 7 precursors, its temperatures of decomposition were a mean 219 K from the published ones (42% of the absolute temperature; +162 K with its sign), or 120 K (23%; +40 K) if their carbon can become graphite, against 85 K for guessing their median. Many of the published ones are only upper bounds, and one is disputed. On the old cases, which are no test of the changes, it grew the metal in 19 of the 24 that did (RPBE in 4, and rev-vdW-DF2 in 2 if every adsorbate crowds every other), and wrongly in 3 of the 11 that didn't. It was off by 78 K (16%; +58 K) in 18 lowest reported temperatures of growth, against 47 K for guessing, and by 267 K (50%; +255 K) in 8 of decomposition, or 126 K (24%; +37 K) with graphite, against 86 K. Temperatures outside 50 to 650 °C count as those ends, and without graphite 9 of the 15 precursors didn't decompose below 650 °C. Most of the processes that grew the metal burn the ligands of Ru, Rh or Ir, and none confirms the model's growth from a chloride, or of a silicide or an aluminide.", "Against the tabulated enthalpies of 26 whole reactions of 12 precursors (halides, carbonyls and RuO₄), for each molecule of precursor, the mean absolute error was 1.57 eV (47% of the mean size) in rev-vdW-DF2, 1.59 (47%) in r²SCAN+rVV10, 1.94 (57%) in optB88-vdW and 1.76 (52%) in RPBE. Every one was too far uphill in every method, so the methods' spread doesn't show this error. VASP repeated three of them in all but RPBE, and was a further 0.05 to 0.36 eV uphill (2% to 13% of the error). In rev-vdW-DF2, 93 differences between them of over 0.3 eV (5.1 on average) were 15% off, and 95% had the right sign. So rev-vdW-DF2 missed our pass mark (0.5 eV and 15%). For 3 that burn two precursors' ligands, the mean absolute error was 5.53 eV (8.9% of the mean size) in rev-vdW-DF2, 4.46 (7.1%) in r²SCAN+rVV10, 5.67 (9.1%) in optB88-vdW and 4.88 (7.8%) in RPBE. So rev-vdW-DF2 missed our pass mark (the same).", "Against 15 barriers of small molecules on Ru, Rh, Ir and NiAl, derived from measurements (three are those of functionals that match molecular beams, one of them RPBE), the mean absolute error was 0.41 eV (46% of the mean size) in rev-vdW-DF2, 0.50 (55%) in r²SCAN+rVV10, 0.35 (39%) in optB88-vdW and 0.16 (18%) in RPBE. On average rev-vdW-DF2 put the 7 from the gas 0.56 eV (77%) too low, the 5 splittings on the surface 0.29 eV (31%) too low and the 3 recombinations 0.28 eV (22%) too high. In rev-vdW-DF2, 29 differences between them of over 0.2 eV (0.87 on average) were 58% off, and 86% had the right sign. So rev-vdW-DF2 missed our pass mark (0.2 eV and 25%, with differences under 50% off and 85% right in sign). RPBE met it. Trends between faces are barely tested. No measured case had a halogen, a precursor or a large ligand, or was on Mo or a silicide.", "Against 9 binding energies of H, O and small molecules on Ru, Rh and Ir, derived from measurements, the mean absolute error was 0.33 eV (29% of the mean size) in rev-vdW-DF2, 0.49 (43%) in r²SCAN+rVV10, 0.33 (29%) in optB88-vdW and 0.29 (25%) in RPBE. In rev-vdW-DF2, all of them were too strong. RPBE's error is mostly that of NH₃ and two alkanes, which it binds too weakly or not at all. In rev-vdW-DF2, 7 differences between them of over 0.2 eV (0.61 on average) were 25% off, and 100% had the right sign. So rev-vdW-DF2 missed our pass mark (0.2 eV and 25%, with differences under 50% off and 85% right in sign). Trends between faces are barely tested. No measured case had a halogen, a precursor or a large ligand, or was on Mo or a compound."], "this_network": {"fragments": 44, "steps": {"with a saddle": 62, "with no saddle on their lowest proposed path": 3, "with an estimated top": 3, "dropped, since a fragment of theirs falls apart by itself": 2}, "layers": 9}, "how_steps_are_given": "Each functional's list is the reaction energy and the barrier (electronic, in eV), and log10 of the rate constant per second at 200, 300 and 400 °C. All are for the bare face, and count from reactants that lie apart, so crowding changes them. A rate is the constant times each reactant's coverage, and a landing's is for one site at its dose's pressure. The bonds and the prefactor are rev-vdW-DF2's, and the prefactor goes with the electronic barrier at 300 °C. The lists of fastest steps rank only scissions, chosen transfers and desorption, and not additions or most other reverse steps, which may be faster.", "cycle": {"simulation": "rev-vdW-DF2's at 550 °C", "outcome": "self-limited growth, with solid SiO2 favoured", "its mean cycle's balance for each W atom, to two figures, without traces but with side reactions, which an endless supply of gas can make huge": "1.6 WOCl4(g) + 5.3 SiH4(g) → WSi2(s) + 0.59 WOCl3(g) + 2.3 SiCl2(g) + 0.96 SiO(g) + 10 H2(g)", "route": "One closed route along that cycle's net flows, for one unit of WSi2. Others run beside it, so its net reaction needn't be the balance. On balance this route takes up no H2.", "net": {"reaction": "WOCl4(g) + 5 SiH4(g) → WSi2(s) + 2 SiCl2(g) + SiO(g) + 10 H2(g)", "electronic energy, and free energy at 200, 300 and 400 °C with each gas at 1 bar, in eV": {"rev-vdW-DF2": [0.89, -3.51, -4.34, -5.19], "r²SCAN+rVV10": [1.78, -2.62, -3.44, -4.29], "optB88-vdW": [1.51, -2.89, -3.72, -4.57], "RPBE": [1.49, -2.91, -3.74, -4.59]}, "agreement": "The functionals agree on the sign at 300 °C, where they differ by up to 0.90 eV, or 24% of its mean size.", "by_other_methods": {"about": "Enthalpy at 298 K, partly from measurement. The gases and the solid's free atoms are in each method, in Gaussians, with rev-vdW-DF2's vibrations. The atoms condense by their elements' measured enthalpies of sublimation (CRC Handbook, 2000), and a compound forms from its elements in rev-vdW-DF2. It has no spin–orbit coupling, whose lowering of a heavy atom would put deposition further downhill. No rate or simulation uses it. Against the tabulated enthalpies of 12 reductions of gaseous halides and oxides by H₂, the mean absolute error was 0.46 eV (20% of the mean size) in ωB97M-V, 0.55 (23%) in ωB97M(2) and 0.35 (15%) in CCSD(T). So ωB97M-V missed our pass mark (0.5 eV and 15%). On the 26 reactions by which the slabs' methods were checked, the mean absolute error was 0.72 eV (21% of the mean size) in ωB97M-V, 0.85 (25%) in ωB97M(2) and 0.32 (9.4%) in CCSD(T). On the 3 that burn ligands, the mean absolute error was 1.68 eV (2.7% of the mean size) in ωB97M-V, 1.68 (2.7%) in ωB97M(2) and 0.32 (2.1%) in CCSD(T) (on the 1 that gave a value). No scored case had Rh or Ir.", "enthalpy_at_25_°C_eV": {"CCSD(T)": 0.24, "ωB97M-V": -0.17, "ωB97M(2)": 0.82}}}, "doses": [{"dose": "WOCl4", "sum": "WOCl4(g) + 4 Si* → WSi2(s) + 2 SiCl2(g) + O*", "steps": [{"step": "WOCl4(g) → WOCl4*", "rev-vdW-DF2": [-2.32, 0.0, 3.6, 3.6, 3.6], "r²SCAN+rVV10": [-2.55, 0.0, 3.6, 3.6, 3.6], "optB88-vdW": [-2.41, 0.0, 3.6, 3.6, 3.6], "RPBE": [-0.83, 0.0, 3.6, 3.6, 3.6]}, {"step": "WOCl4* → WOCl3* + Cl*", "rev-vdW-DF2": [-1.2, 0.36, 8.6, 9.3, 9.8], "r²SCAN+rVV10": [-1.39, 9.7, 10.2, 10.5], "optB88-vdW": [-1.09, 0.34, 8.8, 9.4, 9.9], "RPBE": [0.36, 8.7, 9.3, 9.8], "bonds_at_the_saddle": "W–Cl 3.79 Å", "log10_prefactor": 12.5}, {"step": "WOCl3* → WOCl2* + Cl*", "rev-vdW-DF2": [-0.8, 0.05, 12.4, 12.5, 12.5], "r²SCAN+rVV10": [-1.02, 0.0, 13.0, 13.1, 13.1], "optB88-vdW": [-0.74, 0.1, 11.9, 12.0, 12.2], "RPBE": [-1.02, 0.05, 12.4, 12.5, 12.6], "bonds_at_the_saddle": "W–Cl 2.89 Å", "log10_prefactor": 13.0}, {"step": "WOCl2* → WOCl* + Cl*", "rev-vdW-DF2": [-1.01, 0.1, 11.6, 11.8, 12.0], "r²SCAN+rVV10": [-1.03, 0.1, 11.6, 11.8, 12.0], "optB88-vdW": [-1.03, 0.07, 12.0, 12.1, 12.2], "RPBE": [-1.34, 0.02, 12.5, 12.6, 12.6], "bonds_at_the_saddle": "W–Cl 3.07 Å", "log10_prefactor": 12.7}, {"step": "WOCl* → WO* + Cl*", "rev-vdW-DF2": [0.09, 0.54, 6.5, 7.5, 8.2], "r²SCAN+rVV10": [0.19, 0.59, 6.0, 7.1, 7.9], "optB88-vdW": [0.1, 0.56, 6.4, 7.4, 8.1], "RPBE": [-0.16, 0.54, 6.6, 7.6, 8.3], "bonds_at_the_saddle": "W–Cl 3.04 Å", "log10_prefactor": 12.3}, {"step": "WO* → W(s) + O*, as at a kink, with no saddle by assumption", "reaction_energy_eV": {"rev-vdW-DF2": -0.54, "r²SCAN+rVV10": -0.7, "optB88-vdW": -0.56, "RPBE": -0.1}}, {"step": "Cl* + Si* → SiCl*", "times": "2", "rev-vdW-DF2": [0.58, 0.9, 2.6, 4.3, 5.5], "r²SCAN+rVV10": [0.56, 0.95, 2.1, 3.9, 5.1], "optB88-vdW": [0.51, 0.86, 3.1, 4.7, 5.8], "RPBE": [0.59, 0.98, 1.8, 3.6, 4.9], "bonds_at_the_saddle": "Si–Cl 2.27 Å", "log10_prefactor": 12.2}, {"step": "SiCl* + Cl* → SiCl2*", "times": "2", "rev-vdW-DF2": [0.55, 6.5, 7.6, 8.3], "r²SCAN+rVV10": [0.29, 0.65, 5.5, 6.7, 7.5], "optB88-vdW": [0.25, 0.57, 6.3, 7.4, 8.1], "RPBE": [0.37, 0.7, 5.0, 6.3, 7.2], "bonds_at_the_saddle": "Cl–Si 2.30 Å", "log10_prefactor": 12.4}, {"step": "SiCl2* → SiCl2(g)", "times": "2", "rev-vdW-DF2": [2.21, 2.21, -5.4, -1.5, 1.2], "r²SCAN+rVV10": [2.61, 2.61, -9.7, -5.1, -1.8], "optB88-vdW": [2.17, 2.17, -5.0, -1.2, 1.4], "RPBE": [1.48, 1.48, 2.4, 4.9, 6.7], "log10_prefactor": 17.9}, {"step": "1/2 W(s) + Si* → 1/2 WSi2(s)", "times": "2", "reaction_energy_eV": {"rev-vdW-DF2": -0.52, "r²SCAN+rVV10": -0.62, "optB88-vdW": -0.48, "RPBE": -0.51}}]}, {"dose": "SiH4", "sum": "5 SiH4(g) + O* → SiO(g) + 10 H2(g) + 4 Si*", "steps": [{"step": "SiH4(g) → SiH4*", "times": "5", "rev-vdW-DF2": [-0.23, 0.0, 5.2, 5.1, 5.1], "r²SCAN+rVV10": [-0.23, 0.0, 5.2, 5.1, 5.1], "optB88-vdW": [-0.28, 0.0, 5.2, 5.1, 5.1], "RPBE": [0.1, 0.1, 3.1, 3.6, 3.9]}, {"step": "SiH4* → SiH3* + H*", "times": "5", "rev-vdW-DF2": [-1.17, 0.45, 6.5, 7.3, 7.8], "r²SCAN+rVV10": [-1.36, 0.38, 7.4, 8.0, 8.4], "optB88-vdW": [-1.15, 0.55, 5.5, 6.4, 7.1], "RPBE": [-1.18, 0.59, 5.0, 6.1, 6.8], "bonds_at_the_saddle": "Si–H 1.80 Å", "log10_prefactor": 11.3}, {"step": "SiH3* → SiH2* + H*", "times": "5", "note": "Its lowest proposed path had no saddle. Any further barrier is the height of a pose on that path over the lowest one.", "rev-vdW-DF2": [-0.42, 9.0, 9.4, 9.7], "r²SCAN+rVV10": [-0.56, 0.19, 9.8, 10.0, 10.2], "optB88-vdW": [-0.34, 0.38, 7.6, 8.3, 8.7], "RPBE": [0.48, 6.6, 7.5, 8.0], "log10_prefactor": 11.7}, {"step": "SiH2* → SiH* + H*", "times": "5", "rev-vdW-DF2": [-0.21, 0.56, 7.1, 8.1, 8.8], "r²SCAN+rVV10": [-0.27, 0.63, 6.3, 7.4, 8.2], "optB88-vdW": [-0.2, 0.6, 6.6, 7.7, 8.4], "RPBE": [-0.22, 0.63, 6.4, 7.5, 8.2], "bonds_at_the_saddle": "Si–H 2.01 Å", "log10_prefactor": 13.0}, {"step": "SiH* → Si* + H*", "times": "5", "rev-vdW-DF2": [-0.42, 0.31, 10.1, 10.7, 11.0], "r²SCAN+rVV10": [-0.38, 0.47, 8.4, 9.3, 9.8], "optB88-vdW": [-0.35, 0.35, 9.7, 10.3, 10.7], "RPBE": [-0.48, 0.28, 10.4, 10.9, 11.2], "bonds_at_the_saddle": "Si–H 2.09 Å", "log10_prefactor": 13.4}, {"step": "Si* + O* → SiO*", "rev-vdW-DF2": [-0.03, 0.36, 9.0, 9.6, 10.1], "r²SCAN+rVV10": [0.07, 0.41, 8.4, 9.2, 9.7], "optB88-vdW": [-0.04, 0.38, 8.8, 9.5, 10.0], "RPBE": [-0.12, 0.35, 9.1, 9.7, 10.2], "bonds_at_the_saddle": "O–Si 2.49 Å", "log10_prefactor": 12.8}, {"step": "SiO* → SiO(g)", "rev-vdW-DF2": [2.45, 2.45, -9.0, -4.6, -1.5], "r²SCAN+rVV10": [2.81, 2.81, -12.9, -7.8, -4.3], "optB88-vdW": [2.32, 2.32, -7.6, -3.5, -0.6], "RPBE": [1.97, 1.97, -3.9, -0.4, 2.0], "log10_prefactor": 16.9}, {"step": "2 H* → H2*", "times": "10", "rev-vdW-DF2": [1.08, 1.73, -4.5, -1.4, 0.8], "r²SCAN+rVV10": [1.31, 1.92, -6.5, -3.0, -0.6], "optB88-vdW": [1.08, 1.8, -5.2, -2.0, 0.3], "RPBE": [1.06, 1.8, -5.1, -1.9, 0.3], "bonds_at_the_saddle": "H–H 0.95 Å", "log10_prefactor": 13.8}, {"step": "H2* → H2(g)", "times": "10", "rev-vdW-DF2": [0.06, 0.06, 11.3, 11.2, 11.2], "r²SCAN+rVV10": [0.06, 0.06, 11.4, 11.3, 11.2], "optB88-vdW": [0.08, 0.08, 11.1, 11.1, 11.1], "RPBE": [-0.02, 0.0, 12.2, 12.0, 11.8], "log10_prefactor": 11.8}]}]}, "competing_reactions": {"fastest_steps_of_each_reactant_and_ligand": {"WOCl4*": [{"step": "WOCl4* → WOCl3* + Cl*", "values": "as above"}, {"step": "WOCl4* + Si* → WOCl3* + SiCl*", "rev-vdW-DF2": [-0.62, 0.46, 7.1, 8.0, 8.6], "r²SCAN+rVV10": [-0.84, 0.48, 7.0, 7.9, 8.5], "optB88-vdW": [-0.58, 0.56, 6.1, 7.1, 7.9], "RPBE": [-0.45, 0.6, 5.7, 6.8, 7.6], "bonds_at_the_saddle": "W–Cl 2.50 Å, Cl–Si 2.37 Å", "log10_prefactor": 12.1}, {"step": "WOCl4* → WCl2* + 2 Cl* + O*", "note": "No minimum was found for WCl4*, whose pieces stand for it.", "rev-vdW-DF2": [-2.58, 1.7, 3.6, 5.0], "r²SCAN+rVV10": [-3.05, 0.97, 2.5, 4.3, 5.6], "optB88-vdW": [-2.43, 1.13, 0.8, 2.9, 4.3], "RPBE": [-2.8, 1.24, -0.3, 1.9, 3.6], "bonds_at_the_saddle": "W–O 2.21 Å", "log10_prefactor": 12.8}, {"step": "WOCl4* → WOCl4(g)", "rev-vdW-DF2": [2.32, 2.32, -6.5, -2.4, 0.5], "r²SCAN+rVV10": [2.55, 2.55, -9.0, -4.4, -1.3], "optB88-vdW": [2.41, 2.41, -7.5, -3.2, -0.2], "RPBE": [0.83, 0.83, 9.4, 10.8, 11.7], "log10_prefactor": 18.0}], "SiH4*": [{"step": "SiH4* → SiH4(g)", "rev-vdW-DF2": [0.23, 0.23, 11.5, 11.7, 11.8], "r²SCAN+rVV10": [0.23, 0.23, 11.5, 11.7, 11.8], "optB88-vdW": [0.28, 0.28, 11.0, 11.3, 11.5], "RPBE": [-0.1, 0.0, 13.0, 13.1, 13.1], "log10_prefactor": 13.7}, {"step": "SiH4* → SiH3* + H*", "values": "as above"}, {"step": "SiH4* + Cl* → SiH3* + HCl*", "rev-vdW-DF2": [0.68, 1.49, -3.5, -0.9, 0.9], "r²SCAN+rVV10": [0.7, 1.55, -4.2, -1.5, 0.5], "optB88-vdW": [0.73, 1.59, -4.6, -1.8, 0.1], "RPBE": [0.65, 1.68, -5.6, -2.6, -0.5], "bonds_at_the_saddle": "Si–H 1.80 Å, H–Cl 1.72 Å", "log10_prefactor": 12.2}], "H2*": [{"step": "H2* → H2(g)", "values": "as above"}, {"step": "H2* → 2 H*", "rev-vdW-DF2": [-1.08, 0.65, 3.4, 4.4, 5.1], "r²SCAN+rVV10": [-1.31, 0.6, 3.8, 4.8, 5.4], "optB88-vdW": [-1.08, 0.72, 2.7, 3.8, 4.6], "RPBE": [-1.06, 0.73, 2.5, 3.7, 4.5], "bonds_at_the_saddle": "H–H 0.95 Å", "log10_prefactor": 10.1}, {"step": "H2* + O* → OH* + H*", "rev-vdW-DF2": [-0.95, 0.72, 2.0, 3.2, 4.1], "r²SCAN+rVV10": [-1.1, 0.71, 2.1, 3.3, 4.2], "optB88-vdW": [-0.89, 0.81, 1.1, 2.5, 3.5], "RPBE": [-1.13, 0.83, 0.9, 2.3, 3.3], "bonds_at_the_saddle": "H–H 0.95 Å, H–O 1.34 Å", "log10_prefactor": 9.6}]}, "the_precursor_alone": {"about": "One dose and purge of the precursor on the clean face at 400 °C, in rev-vdW-DF2's simulation.", "gases_given_off_less_taken_up_per_nm2": {"WOCl4(g)": -18, "WOCl3(g)": 13, "SiCl2(g)": 6.7, "SiCl4(g)": 3.3, "WCl4(g)": 0.6, "WO2Cl2(g)": 0.48}, "left_on_each_nm2": {"O*": 4.2, "Cl*": 3.6}, "doubt": "For its gases to leave at 400 °C, the model's crowding has to weaken their binding: WCl4's by at least 2.9 eV. On a real face they may stay, or react in another way.", "one_of_its_routes": "WOCl4(g) → WOCl3(g) + Cl*", "steps": [{"step": "WOCl4(g) → WOCl4*", "values": "as above"}, {"step": "WOCl4* → WOCl3* + Cl*", "values": "as above"}, {"step": "WOCl3* → WOCl3(g)", "rev-vdW-DF2": [3.08, 3.08, -12.4, -6.8, -3.0], "r²SCAN+rVV10": [3.3, 3.3, -14.7, -8.8, -4.6], "optB88-vdW": [3.04, 3.04, -11.9, -6.5, -2.7], "RPBE": [1.39, 1.39, 5.7, 8.1, 9.7], "log10_prefactor": 20.3}]}, "by_thermodynamics": {"about": "Each reactant's most favourable overall reaction by itself or with the film, whatever its rate, among the calculated solids and this network's gases, by rev-vdW-DF2's free energy at 300 °C.", "WOCl4": {"reaction": "3/4 WSi2(s) + WOCl4(g) → 1/2 SiO2(s) + 7/4 W(s) + SiCl4(g)", "electronic energy, and free energy at 200, 300 and 400 °C with each gas at 1 bar, in eV": {"rev-vdW-DF2": [-2.84, -2.66, -2.63, -2.59], "r²SCAN+rVV10": [-3.29, -3.11, -3.08, -3.04], "optB88-vdW": [-3.0, -2.83, -2.79, -2.76], "RPBE": [-2.39, -2.21, -2.18, -2.15]}, "agreement": "The functionals agree on the sign at 300 °C, where they differ by up to 0.90 eV, or 34% of its mean size."}, "SiH4": {"reaction": "SiH4(g) → Si(s) + 2 H2(g)", "electronic energy, and free energy at 200, 300 and 400 °C with each gas at 1 bar, in eV": {"rev-vdW-DF2": [-0.24, -0.74, -0.84, -0.94], "r²SCAN+rVV10": [-0.18, -0.69, -0.78, -0.88], "optB88-vdW": [-0.2, -0.7, -0.8, -0.9], "RPBE": [0.0, -0.51, -0.6, -0.7]}, "agreement": "The functionals agree on the sign at 300 °C, where they differ by up to 0.24 eV, or 32% of its mean size."}, "H2": "none"}, "decomposition_in_the_gas": {"method": "Single points in Gaussian bases in our DFT code, on PBE0-D3(BJ) structures, for the single steps that a search with the learned potential OrbMol-v2 found likeliest. Saddles have transition-state theory's rates, and bonds that break without one a ceiling, from rejoining at every collision. The rates are for 10 Pa of the vapour in 100 Pa of N2, and are forward ones alone, so less is lost where the products rejoin. Surfaces, chains and routes of several steps aren't counted, and can be far faster. Against 5 measured rates of silanes' and aluminium alkyls' eliminations at high pressure, the rates were off by a mean factor of 18.1 in ωB97M-V, 19.8 in PBE0-D3(BJ) and 86.0 in r²SCAN-D4. As free-energy barriers, in ωB97M-V, 8 differences between them of over 0.2 eV (0.68 on average) were 29% off, and 100% had the right sign. So ωB97M-V missed our pass mark (tenfold, with differences under 50% off and 85% right in sign). No transition metal's rate was checked, nor the slowing at low pressure. These rates aren't in the simulation.", "WOCl4": {"fastest_at_400_°C": "WOCl4 → WOCl3 + Cl", "log10 of a ceiling on the calculated channels' forward rate per second at 200, 300 and 400 °C": {"ωB97M-V": [-11.9, -7.3, -4.2], "PBE0-D3(BJ)": [-13.7, -8.6, -5.3], "r²SCAN-D4": [-15.8, -10.2, -6.5], "ωB97M(2)": [-13.5, -8.5, -5.1], "CCSD(T)": [-12.6, -7.8, -4.6]}}, "SiH4": {"fastest_at_400_°C": "SiH4 → SiH2 + H2", "doubts": ["This molecule is one of the check's. At 837 °C and high pressure, ωB97M-V's rate for single molecules is 7.4 times too slow."], "log10 of the calculated channels' forward rate per second at 200, 300 and 400 °C": {"ωB97M-V": [-13.9, -9.4, -6.3], "PBE0-D3(BJ)": [-14.8, -10.2, -6.9], "r²SCAN-D4": [-15.2, -10.5, -7.2], "ωB97M(2)": [-14.9, -10.2, -7.0], "CCSD(T)": [-14.4, -9.8, -6.7]}}, "H2": {"fastest_at_400_°C": "H2 → 2 H", "log10 of a ceiling on the calculated channels' forward rate per second at 200, 300 and 400 °C": {"ωB97M-V": [-39.8, -31.6, -25.8], "PBE0-D3(BJ)": [-38.0, -30.1, -24.5], "r²SCAN-D4": [-39.4, -31.3, -25.6], "ωB97M(2)": [-39.8, -31.6, -25.8], "CCSD(T)": [-40.2, -31.9, -26.1]}}}}, "simulated_growth": {"about": "Simulated every 25 °C. Growth is the metal's atoms a nm² in the last cycle, and counts from 0.15. It's unlimited, as in chemical vapour deposition, if it's over 30 or if a dose of the precursor by itself still deposits over a quarter as much after 200 to 1,900 s of it, on the shared steps, which lack any traps or routes that this cycle's add. That deposit may then still be changing, by tenfold or more. What one reactant deposits otherwise is named at about that share, and etching is a net loss of the metal. Such rates assume an endless supply of gas. Self-limited growth needn't be saturated, since the cycle may clear the residues that stop a reactant by itself. A window is where growth is self-limited, the metal's share of the deposit is within 9 at.% of the film's, the precursor doesn't go on depositing with its residues, and no foreign solid is named. One is named only if it's favoured at the end of every dose (in unlimited growth, of the precursor's), among the elements and the incomplete set of compounds, nearly all binary, that were calculated. The face also has to hold over one atom a nm² of each of its foreign elements, even if only in whole ligands, so a solid may be favoured within a window too. Of several, the one that gains most for each of its atoms is named, though another may be more stable. Where the cycles swing, and no solid passes that test in all of them, one that passes it in over half of them is named. All four functionals put every checked deposition from a halide, a carbonyl or RuO4 too far uphill, by about half of its enthalpy's mean size, so a lack of growth, or etching, may be false even where they agree.", "doubt": "SiO or WOCl3 leaves as fast as its vapour pressure in the model allows at 550 to 625 °C in rev-vdW-DF2; 150 and 550 to 650 °C in optB88-vdW; 425 to 450 °C in RPBE. That rate is an upper bound, and the pressure can be several powers of ten off, so any etching, onset or end of growth there is unsure. Near or below the simulated amounts of O* and Si*, DFT's layers rebuild the face or react, so their saturation is unsure, and a real face may go on reacting.", "rev-vdW-DF2": {"outcomes": {"50 to 525 °C": "no growth of WSi2, with solid SiO2 favoured", "550 °C": "self-limited growth, with solid SiO2 favoured", "575 to 650 °C": "etching; a dose converts or removes nearly all of the main solid within reach, so the amounts may depend on that assumed depth"}, "°C": [100, 150, 200, 250, 300, 350, 400], "W in a cycle": [0, 0.013, 0, 0, 0, 0, 0], "Si in a cycle": [0, -0.031, 0, 0, 0, 0, 0], "W from the precursor alone": [0.0052, 0, 0, 0, "etches all within reach", "etches all within reach", "etches all within reach"], "still_changing_in_the_last_cycle": "150, 250 and 525 °C", "where_the_film_loses_almost_only_Si,_which_can't_last": "125 °C", "earlier_cycles_that_did_grow_where_the_last_doesn't,_if_ten_or_more": {"175 °C": 16, "250 °C": 42, "275 °C": 17, "300 °C": 11}, "where_the_layer_swings_from_cycle_to_cycle_so_that_the_last_ones'_mean_is_given": "550 to 575 °C", "at_400_°C_where_the_cycles_give_no_growth": {"left_on_each_nm2": {"O*": 15, "Si*": 14, "SiO*": 0.37, "H*": 0.21}, "most_limiting_step": "None was found within a few cycles, but making 2 OH* → H2O* + O* ten times faster both ways helps later. Over the last 20 of 200 more cycles the mean growth is 6.4e-05 with that haste, and 4e-05 without. No other step was followed so long."}}, "r²SCAN+rVV10": {"outcomes": {"50 to 650 °C": "no growth of WSi2, with solid SiO2 favoured"}, "°C": [100, 150, 200, 250, 300, 350, 400], "W in a cycle": [0, 0, 0, 0, 0, 0, 0], "Si in a cycle": [0, -0.0059, 0, 0.056, 0, 0, 0], "W from the precursor alone": [0, 0, 0, 0, 0, 0, -0.3], "still_changing_in_the_last_cycle": "150 and 300 °C", "earlier_cycles_that_did_grow_where_the_last_doesn't,_if_ten_or_more": {"325 °C": 20, "350 °C": 10}, "at_400_°C_where_the_cycles_give_no_growth": {"left_on_each_nm2": {"O*": 16, "Si*": 6.6, "SiO*": 3.5, "H*": 1.1}}}, "optB88-vdW": {"outcomes": {"50 to 150 °C": "no growth of WSi2, with solid SiO2 favoured", "175 °C": "no growth of WSi2", "200 to 550 °C": "no growth of WSi2, with solid SiO2 favoured", "575 to 600 °C": "self-limited growth, with solid SiO2 favoured", "625 to 650 °C": "etching; a dose converts or removes nearly all of the main solid within reach, so the amounts may depend on that assumed depth"}, "°C": [100, 150, 200, 250, 300, 350, 400], "W in a cycle": [0, 0.053, 0, 0.02, 0, 0, 0], "Si in a cycle": [0, -0.1, 0, 0.04, 0, 0, 0], "W from the precursor alone": [0, 0.013, 0, 0, 0, "etches all within reach", "etches all within reach"], "still_changing_in_the_last_cycle": "150, 250 and 525 °C", "earlier_cycles_that_did_grow_where_the_last_doesn't,_if_ten_or_more": {"250 °C": 11, "275 °C": 18, "300 °C": 13, "325 °C": 11}, "where_the_layer_swings_from_cycle_to_cycle_so_that_the_last_ones'_mean_is_given": "550 to 575 °C", "at_400_°C_where_the_cycles_give_no_growth": {"left_on_each_nm2": {"O*": 16, "Si*": 12, "SiO*": 1.1, "H*": 0.49}, "most_limiting_step": "None was confirmed. Making WOCl4* + Si* → WOCl3* + SiCl* ten times faster both ways raises the growth a few cycles later from 4.4e-07 to 3.7e-06, the most of 27 tried that pile up no residue, but that gain fades. Over the last 20 of 200 more cycles the mean growth is 1.6e-07 with that haste, and 1.4e-08 without. No other step was followed so long."}}, "RPBE": {"outcomes": {"50 to 400 °C": "no growth of WSi2, with solid SiO2 favoured", "425 °C": "self-limited growth, off the film's composition, with solid SiO2 favoured", "450 to 550 °C": "self-limited growth, off the film's composition", "575 to 600 °C": "self-limited growth, off the film's composition; a dose converts or removes nearly all of the main solid within reach, so the amounts may depend on that assumed depth", "625 to 650 °C": "self-limited growth; a dose converts or removes nearly all of the main solid within reach, so the amounts may depend on that assumed depth"}, "°C": [100, 150, 200, 250, 300, 350, 400], "W in a cycle": [0, 0, 0, 0.005, 0.027, 0.03, 0.08], "Si in a cycle": [0, 0, 0, -0.0092, -0.04, 0.048, 0.18], "W from the precursor alone": [0, 0, 0, 0, 0.019, 0, -0.0064], "still_changing_in_the_last_cycle": "300 to 400 °C", "earlier_cycles_that_did_grow_where_the_last_doesn't,_if_ten_or_more": {"350 °C": 20, "375 °C": 26, "400 °C": 30}, "at_400_°C_where_the_cycles_give_no_growth": {"left_on_each_nm2": {"O*": 10, "Cl*": 0.46, "H*": 0.42}}}, "rev-vdW-DF2, if every adsorbate crowds every other": {"50 to 250 °C": "no growth of WSi2, with solid SiO2 favoured", "275 °C": "no growth of WSi2", "300 to 425 °C": "etching", "450 to 650 °C": "etching; a dose converts or removes nearly all of the main solid within reach, so the amounts may depend on that assumed depth"}, "rev-vdW-DF2, if a metal atom can join or leave the film with one halogen, as at a kink": {"50 to 525 °C": "no growth of WSi2, with solid SiO2 favoured", "550 °C": "self-limited growth, with solid SiO2 favoured", "575 to 650 °C": "etching; a dose converts or removes nearly all of the main solid within reach, so the amounts may depend on that assumed depth"}}, "one_simulated_cycle": {"about": "The mean of the last 28 of the 100 cycles, which swing, of rev-vdW-DF2's simulation at 550 °C, on each nm². Only the largest amounts are given.", "doses": [{"dose": "WOCl4", "gases_given_off_less_taken_up": {"SiCl2(g)": 0.47, "WOCl4(g)": -0.33, "WOCl3(g)": 0.12, "SiO(g)": 0.038}, "left_after_its_purge": {"O*": 14, "Si*": 12, "SiO*": 0.78}, "change_in_solids": {"WSi2(s)": 0.21}}, {"dose": "SiH4", "gases_given_off_less_taken_up": {"H2(g)": 2.2, "SiH4(g)": -1.1, "SiO(g)": 0.081}, "left_after_its_purge": {"O*": 14, "Si*": 14, "SiO*": 0.52}, "change_in_solids": {}}, {"dose": "H2", "gases_given_off_less_taken_up": {"SiO(g)": 0.081, "H2(g)": -0.0072, "H2O(g)": 0.0072}, "left_after_its_purge": {"O*": 14, "Si*": 14, "SiO*": 0.54}, "change_in_solids": {}}]}, "simulated_window_up_to_400_°C": {"rev-vdW-DF2": "none", "r²SCAN+rVV10": "none", "optB88-vdW": "none", "RPBE": "none", "agreement": "No functional has one.", "rev-vdW-DF2, if every adsorbate crowds every other": "none", "rev-vdW-DF2, if a metal atom can join or leave the film with one halogen, as at a kink": "none"}}